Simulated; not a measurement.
{"formula": "CsAgYCl5", "space_group": "C2/c", "property": "electric field gradients and quadrupole couplings", "method": {"name": "r²SCAN+rVV10", "program": "dft", "known_error": "In our tests on 74 crystals, 83 quadrupole couplings of various elements lay typically 10% from the measured ones, and within 25% four times in five, though small ones can be far off."}, "notes": ["The gradients are for atoms at rest. Vzz is the tensor's principal value of largest size. A coupling is the size of eQVzz/h, for the isotope's tabulated quadrupole moment Q (Stone, IAEA, INDC(NDS)-0833, 2021). A site's number counts its element's sites in the structure's order.", "The remaining notes are on the crystal's structure and ground state.", "r²SCAN+rVV10 puts Cu's and Ag's filled d levels too high, so such a compound's gap is typically 1 to 2 eV too narrow, and can close."], "caution": "Some of these results are doubtful; see the notes after them.", "structure": {"cell": {"a": 8.493, "b": 12.288, "c": 9.933, "beta": 106.16}, "sites": [["Cs", "4e", 0, 0.3496, 0.25], ["Ag", "4e", 0, 0.6723, 0.25], ["Y", "4a", 0, 0, 0], ["Cl", "4e", 0, 0.0713, 0.25], ["Cl", "8f", 0.0989, 0.1961, 0.587], ["Cl", "8f", 0.1931, 0.4348, 0.9557]], "relaxed_in": "r²SCAN+rVV10", "starting_structure": "a calculated one from the Alexandria database"}, "values": {"sites": {"Cs": {"Vzz_1e21_V_per_m2": -5.78, "asymmetry": 0.93, "isotope": "133Cs", "quadrupole_coupling_size_MHz": 0.479, "highest_NQR_line_MHz": 0.093}, "Ag": {"Vzz_1e21_V_per_m2": 4.79, "asymmetry": 0.83}, "Y": {"Vzz_1e21_V_per_m2": 3.02, "asymmetry": 0.72}, "Cl1": {"Vzz_1e21_V_per_m2": 5.52, "asymmetry": 0.32, "Vzz_axis": "along c", "isotope": "35Cl", "quadrupole_coupling_size_MHz": 10.9, "highest_NQR_line_MHz": 5.54}, "Cl2": {"Vzz_1e21_V_per_m2": 6.55, "asymmetry": 0.24, "Vzz_axis": "at 21° to its shortest bond (to Ag)", "isotope": "35Cl", "quadrupole_coupling_size_MHz": 12.9, "highest_NQR_line_MHz": 6.53}, "Cl3": {"Vzz_1e21_V_per_m2": 6.99, "asymmetry": 0.5, "Vzz_axis": "at 14° to its shortest bond (to Ag)", "isotope": "35Cl", "quadrupole_coupling_size_MHz": 13.8, "highest_NQR_line_MHz": 7.18}}}, "ground_state": {"method": "r²SCAN+rVV10", "program": "dft", "energy_above_hull_meV_per_atom": 59, "magnetic_order": "none"}, "notes_on_the_results": {"notes": ["By Löwdin's projections, Cl1's p orbital along the axis of Vzz holds 1.75 electrons, and the two across it 1.85 each on average; Cl2's p orbital along the axis of Vzz holds 1.79 electrons, and the two across it 1.86 each on average; Cl3's p orbital along the axis of Vzz holds 1.78 electrons, and the two across it 1.87 each on average. These counts move charge from anions to cations, so they compare only between sites with like neighbours, and to about 0.03 electron. In our tests an imbalance of under 0.2 electron followed the gradient poorly.", "Where the asymmetry is near 1, Vzz's sign and axis say little."]}, "run_times": {"this_property": ["r²SCAN+rVV10 single point with electric field gradients (16 atoms, 96 k-points): 27 s on 16 vCPUs (Intel Xeon).", "r²SCAN+rVV10 single point (16 atoms, 96 k-points): 9 s on 16 vCPUs (AMD EPYC).", "Together these used 9.6 vCPU-minutes."]}}